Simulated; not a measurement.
{"formula": "CsCl", "space_group": "Pm-3m", "property": "the electronic and static permittivities, Born charges and optical vibrations at Γ", "method": {"name": "the dielectric response, starting from the crystal as relaxed in PBEsol", "program": "our DFT code", "run_in": "PBEsol", "as_run": ["Our DFT code calculated the response to a field and the vibrations at Γ by perturbation theory in PBEsol, for the relaxed crystal."], "by_quantity": ["birefringence: PBEsol, of the electrons alone, at long wavelengths; in size", "refractive index: PBEsol, of the electrons alone, at long wavelengths"], "in_general": "Perturbation theory gives the electronic permittivity and, except in most magnets, the Born charges. Where it can't take the ground state's functional, another stands in. Harmonic vibrations give the ions' part. Against measurements, r²SCAN's electronic permittivity was typically 5% off (HSE06's 2%), at worst 31% high or 66% low, and the top frequency 3%. Across 120 crystals, r²SCAN's static permittivity was typically 4% off below 20, and 21% above. Our DFT code gives the electrons' response and force constants. A repeat uses VASP. Our own scripts take slopes where runs give only forces or Berry phases, impose symmetry and sum rules, find the modes, and apply Gonze and Lee's formulas."}, "notes": ["Our DFT code calculated the response to a field and the vibrations at Γ by perturbation theory in PBEsol, for the relaxed crystal."], "structure": {"cell": {"a": 4.068}, "sites": [["Cs", "1a", 0, 0, 0], ["Cl", "1b", 0.5, 0.5, 0.5]], "relaxed_in": "PBEsol", "starting_structure": "a measured one from the Crystallography Open Database"}, "values": {"electronic_permittivity": 2.98, "static_permittivity": 8.4, "refractive_index": 1.726, "birefringence": 0, "lowest_optical_vibration_at_Γ_in_cm⁻¹": 93, "highest_vibration_at_Γ_without_the_longitudinal_shift_in_cm⁻¹": 93, "highest_vibration_at_Γ_with_the_longitudinal_shift_in_cm⁻¹": 156}, "notes_on_the_results": {"notes": ["Electronic permittivity ε∞, with the ions held: 2.98. Well below the gap and above the vibrations, the mean gives a refractive index of 1.726.", "Born charges in e, as means over directions: Cs +1.34, Cl −1.34.", "Static permittivity, with the ions free and the cell held: 8.43. The ions' part comes from the vibration at 93 cm⁻¹, whose kinetic energy is 79% Cl and 21% Cs.", "Optical vibrations at Γ, without the longitudinal shift, in cm⁻¹: 93* (×3). Those marked * are infrared-active. With the field that a long polar wave brings, the highest frequency in any direction is 156 cm⁻¹."]}, "run_times": {"this_calculation": ["Our DFT code, PBEsol DFPT Γ-point phonons, permittivity and Born charges with their ground state (2 atoms, 128 k-points, 128-point k-mesh for the field's response in a reduced basis): 27 s on 4 vCPUs (Intel Xeon)."]}}